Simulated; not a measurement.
{"formula": "MgMnAu4", "space_group": "P4/mmm", "property": "relaxed structure and formation energy", "method": {"name": "r²SCAN", "program": "dft", "known_error": "On magnetic metals in our tests, it missed measured formation enthalpies by 0.08 eV per atom and volumes by 2% on average. Its competing phases and elements may have used any of our builds. Put on one zero, their energies agreed within 0.13 meV per atom in nine of ten, but about one magnetic run in fifty ended in another state."}, "notes": ["A learned potential took the relaxation's first steps, and DFT finished it. No distortion of lower symmetry was looked for, except any that an order of spins or orbitals brings, so the crystal may be unstable against one.", "The values with spin–orbit coupling rest on a further run, with no atom moved and the spins started along c. All the others leave it out.", "The hull is built from a list of measured and predicted phases of these elements, in the same method. Most of those were relaxed by a learned potential and then loosely by DFT, which in a few left the potential's cell as it was.", "In our tests the cohesive energies of 22 transition metals missed by 0.4 eV per atom on average, and a compound carries its elements' errors in proportion.", "The states at the Fermi level are averaged over about 0.1 eV.", "A label such as Au1 counts that element's sites, in the structure's order.", "The formation energy is relative to hcp Mg, antiferromagnetic δ-Mn (lower in r²SCAN than its usual form) and fcc Au.", "Our list of phases has no other structure of this formula, so none was compared.", "r²SCAN can give a metal moments that are too large, or that the real one lacks, and can choose the wrong order."], "structure": {"cell": {"a": 3.43, "c": 8.759}, "sites": [["Mg", "1a", 0, 0, 0], ["Mn", "1d", 0.5, 0.5, 0.5], ["Au", "2g", 0, 0, 0.3413], ["Au", "2h", 0.5, 0.5, 0.1633]], "relaxed_in": "r²SCAN", "before_relaxation": {"source": "a calculated one from the Alexandria database", "space_group": "P4/mmm", "cell": {"a": 3.433, "c": 8.937}, "sites": [["Mg", "1a", 0, 0, 0], ["Mn", "1d", 0.5, 0.5, 0.5], ["Au", "2g", 0, 0, 0.3418], ["Au", "2h", 0.5, 0.5, 0.1629]]}}, "values": {"formation_energy_eV_per_atom": -0.382, "energy_above_hull_meV_per_atom": 9, "cohesive_energy_eV_per_atom": 3.49, "band_gap_eV": 0.0, "states_at_fermi_level_per_eV_per_atom": 0.31, "unenhanced_sommerfeld_coefficient_mJ_per_K2_per_mol_of_atoms": 0.73, "density_g_per_cm3": 13.97, "volume_Å3_per_atom": 17.17, "magnetic_order": "antiferromagnetic", "kind_of_order_is_decided_in_this_method": true, "net_moment_μB_per_formula_unit": 0.0, "formation_energy_with_spin_orbit_eV_per_atom": -0.388, "band_gap_with_spin_orbit_eV": 0.0, "states_at_fermi_level_with_spin_orbit_per_eV_per_atom": 0.32, "dimensions_of_bonding": 3, "is_polar": false, "nearest_neighbours_Å": {"Au–Au": 2.78, "Mn–Au": 2.8, "Mg–Au": 2.82}, "neighbours": {"Mg": "10 Au (8 at 2.82 and 2 at 2.99 Å)", "Mn": "10 Au (8 at 2.80 and 2 at 2.95 Å)", "Au1": "5 Au (1 at 2.78 and 4 at 2.88 Å), 4 Mn at 2.80 Å and 1 Mg at 2.99 Å", "Au2": "4 Mg at 2.82 Å, 5 Au (1 at 2.86 and 4 at 2.88 Å) and 1 Mn at 2.95 Å"}, "shortest_distances_of_other_pairs_Å": {"Mg–Mg": 3.43, "Mn–Mn": 3.43}, "lowest_mixture_of_other_formulas": [{"formula": "MgAu3", "space_group": "Cmcm", "share_of_atoms": 0.444, "formation_energy_eV_per_atom": -0.408, "structure_is_from": "the Materials Project"}, {"formula": "Mn2Au3", "space_group": "I4/mmm", "share_of_atoms": 0.417, "formation_energy_eV_per_atom": -0.326, "structure_is_from": "Alexandria"}, {"formula": "Mg2Au3", "space_group": "I4/mmm", "share_of_atoms": 0.139, "formation_energy_eV_per_atom": -0.533, "structure_is_from": "Alexandria"}], "energy_above_that_mixture_meV_per_atom": 9}, "run_times": {"relaxation_and_ground_state": ["The learned potential PET-OMat, first guess at the structure, which DFT may not use (6 atoms): 12 s on 4 vCPUs (AMD EPYC).", "r²SCAN single point, 9 runs (spin-polarised): from 7 s (6 atoms, 100 k-points) to 30 s (12 atoms, 192 k-points, light settings) on 4 vCPUs, summing to 2.4 min.", "r²SCAN single point, 3 runs (spin-polarised): from 10 s (12 atoms, 256 k-points, light settings) to 27 s (24 atoms, 128 k-points, light settings) on 16 vCPUs (AMD EPYC), summing to 50 s.", "r²SCAN relaxation, 3 runs (spin-polarised): from 9 s (6 atoms, 384 k-points, 5 steps) to 23 s (12 atoms, 392 k-points, 4 steps) on 16 vCPUs (AMD EPYC), summing to 48 s.", "r²SCAN relaxation, 2 runs (12 atoms, spin-polarised): 5.3 min (256 k-points, 5 steps) and 8.3 min (392 k-points, 4 steps) on 16 vCPUs (AMD EPYC).", "r²SCAN single point, 2 runs (12 atoms, spin-polarised): 2.2 min (392 k-points) and 2.9 min (400 k-points) on 16 vCPUs (AMD EPYC).", "r²SCAN single point with band energies (12 atoms, 392 k-points, bands at 126 k-points, spin-polarised): 23 s on 16 vCPUs (AMD EPYC).", "r²SCAN single point with density of states (12 atoms, 98 k-points, 784-point k-mesh for the density of states, spin-polarised): 16 s on 16 vCPUs (AMD EPYC).", "r²SCAN+SOC single point with density of states (12 atoms, 98 k-points, 784-point k-mesh for the density of states): 43 s on 16 vCPUs (AMD EPYC).", "Together these used 6.0 vCPU-hours."]}}